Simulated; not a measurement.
{"formula": "NiAu5", "space_group": "Cmmm", "property": "magnetic ground state among collinear orders", "method": {"name": "r²SCAN", "program": "dft", "known_error": "On metals of V to Ni other than oxides and halides in our tests, it told rightly whether a magnet has a net moment or is an antiferromagnet in 82 of 96, made strong magnets' net moments 14% too large on average, and gave moments to 13 of 22 that have no magnetic order. Its competing phases and elements may have used any of our builds. Put on one zero, their energies agreed within 0.13 meV per atom in nine of ten, but about one magnetic run in fifty ended in another state."}, "notes": ["The moments are spins alone, and a site's is that within a sphere whose radius is about 0.4 of its atom's shortest bond.", "The values with spin–orbit coupling rest on a further run, with no atom moved and the spins started along c. All the others leave it out.", "Plain r²SCAN's moments in the antiferromagnetic metals that we tested were about right where the measured ones are large, but 1 to 2 μB too high where those are about 2 μB or less. Plain r²SCAN also gives moments, small or large, to many metals that have no magnetic order."], "caution": "Some of these results are doubtful; see the notes after them.", "values": {"magnetic_order": "antiferromagnetic", "kind_of_order_is_decided_in_this_method": false, "net_moment_μB_per_formula_unit": 0.0, "site_moments_μB": {"Ni": [0.56, -0.56]}, "with_spin_orbit": {"sizes_of_spin_moments_μB": {"Ni": 0.35}}, "without_it_on_the_same_k_points": {"sizes_of_spin_moments_μB": {"Ni": 0.42}}, "list_of_orders": [{"order": "the ground state's order (spins opposed in all of the Ni–Ni pairs at 3.96 Å)", "energy_meV_per_magnetic_atom": -0.8}, {"order": "no moments", "energy_meV_per_magnetic_atom": 0}]}, "structure": {"cell": {"a": 4.084, "b": 12.153, "c": 3.965}, "sites": [["Ni", "2a", 0, 0, 0], ["Au", "2c", 0.5, 0, 0.5], ["Au", "4i", 0, 0.3376, 0], ["Au", "4j", 0, 0.1598, 0.5]], "relaxed_in": "r²SCAN", "starting_structure": "a calculated one from the Alexandria database"}, "ground_state": {"method": "r²SCAN", "program": "dft", "energy_above_hull_meV_per_atom": 66}, "notes_on_the_results": {"notes": ["By their coarse meshes of k-points, the list's energies can be several meV off.", "The magnetic order is undecided, since the lowest states are too close to rank with confidence. The values are for one of them. Spins are opposed in all of the Ni–Ni pairs at 3.96 Å and in all at 4.08 Å. The spins form alternating (111) layers, 2.8 Å apart. Only some starts reach its moments, and DFT often gives such a metal moments that the real one lacks, so this one's may not be real.", "This is the lowest state found from nine collinear starts. The list's distances and energies, per Ni, are from rougher runs with fewer k-points, on the structure relaxed from parallel spins. With the full k-points, and relaxed only where that promised a gain, this state lies 2.3 meV per Ni below the state without moments. Relaxing this order promised next to no gain, so its structure is the one to which the parallel start relaxed."]}}